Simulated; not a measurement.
{"formula": "C12H22Cl2MgN10O6", "space_group": "P-1", "property": "orbital make-up of the electronic states", "method": {"name": "r²SCAN+rVV10, with Löwdin's projections of the states", "program": "our DFT code", "known_error": "In our tests on 61 crystals, our DFT code and VASP agreed within 0.05 eV on a centre and 1 point on a share nine times in ten, but another choice of orbitals often changes a share by 10 to 60% of itself, and typically moves a centre by 0.1 eV, or by 0.3 for an early metal's d and 0.7 for a metal's p."}, "notes": ["Our DFT code projects the states on free atoms' orbitals, made orthogonal by Löwdin's method, and our own script averages over energy, so counts and shares are approximate.", "A shell's centre is the mean energy of the middle 80% of its filled states, over all its element's atoms, and its marks are the means around their 10% and 90% points. Its count includes its share of the bonds, so a formally empty shell has one too.", "Energies are from the valence-band top, and states are counted down to −12 eV. A shell may have gaps between its marks, so its centre is a mean and needn't be a level. Weight in a distant band can pull a mark far out, and the centre too.", "The shares of the highest filled and the lowest empty state are means over any states that are degenerate with them. Those within 0.3 eV can differ, since a flatter band nearby can outweigh that state.", "The rest of the states lies in shells that aren't named, such as most elements' outer s, or in no orbital, as between the atoms. Most metals' empty p shells aren't projected on, so their neighbours' counts and shares take in part of that weight.", "The remaining notes are on the crystal's structure and ground state.", "In a crystal of molecules, the gap in r²SCAN+rVV10 was typically 35 to 45% narrower than by G₀W₀ in our tests."], "caution": "Some of these results are doubtful; see the notes after them.", "structure": {"cell": {"a": 7.041, "b": 8.486, "c": 9.365, "alpha": 92.97, "beta": 90.9, "gamma": 110.11}, "sites": [["Mg", "1a", 0, 0, 0], ["C", "2i", 0.188, 0.47, 0.3179], ["C", "2i", 0.2314, 0.5002, 0.4631], ["C", "2i", 0.3392, 0.0893, 0.5339], ["C", "2i", 0.3869, 0.6442, 0.5131], ["C", "2i", 0.4523, 0.72, 0.2718], ["C", "2i", 0.5, 0.2429, 0.5831], ["O", "2i", 0.0626, 0.1883, 0.8596], ["O", "2i", 0.2126, 0.9208, 0.9004], ["O", "2i", 0.2313, 0.1661, 0.1363], ["N", "2i", 0.108, 0.8498, 0.533], ["N", "2i", 0.1261, 0.8987, 0.4019], ["N", "2i", 0.2411, 0.967, 0.6182], ["N", "2i", 0.2708, 0.049, 0.3984], ["N", "2i", 0.3, 0.5802, 0.228], ["H", "2i", 0.004, 0.1722, 0.7606], ["H", "2i", 0.0691, 0.3609, 0.2707], ["H", "2i", 0.1306, 0.3087, 0.8802], ["H", "2i", 0.1416, 0.4105, 0.5347], ["H", "2i", 0.2288, 0.9362, 0.796], ["H", "2i", 0.2335, 0.8153, 0.9164], ["H", "2i", 0.258, 0.1318, 0.232], ["H", "2i", 0.2737, 0.5581, 0.1176], ["H", "2i", 0.3642, 0.2276, 0.1017], ["H", "2i", 0.4191, 0.6698, 0.6273], ["H", "2i", 0.468, 0.2011, 0.811], ["Cl", "2i", 0.2992, 0.5796, 0.8988]], "relaxed_in": "r²SCAN+rVV10", "starting_structure": "a measured one from the Crystallography Open Database"}, "values": {"filled_shells": {"C 2p": {"electrons_per_atom": 2.7, "centre_eV": -5.35, "lower_mark_eV": -10.6, "upper_mark_eV": -1.3}, "O 2p": {"electrons_per_atom": 5.1, "centre_eV": -3.72, "lower_mark_eV": -7.3, "upper_mark_eV": -1.2}, "N 2p": {"electrons_per_atom": 3.4, "centre_eV": -4.28, "lower_mark_eV": -10.2, "upper_mark_eV": -0.9}, "H 1s": {"electrons_per_atom": 0.5, "centre_eV": -6.36, "lower_mark_eV": -9.6, "upper_mark_eV": -3.6}, "Cl 3p": {"electrons_per_atom": 5.7, "centre_eV": -0.75, "lower_mark_eV": -1.3, "upper_mark_eV": -0.4}}, "shares_within_0.3_eV_of_the_valence_band_top_percent": {"N 2p": 48, "C 2p": 47, "Cl 3p": 3, "O 2p": 1, "the rest": 1}, "shares_within_0.3_eV_of_the_conduction_band_bottom_percent": {"C 2p": 71, "N 2p": 25, "the rest": 4}, "shares_of_the_highest_filled_state_percent": {"N 2p": 52, "C 2p": 46, "Cl 3p": 1, "the rest": 1}, "shares_of_the_lowest_empty_state_percent": {"C 2p": 67, "N 2p": 28, "the rest": 4}}, "ground_state": {"method": "r²SCAN+rVV10", "program": "our DFT code", "energy_above_hull_meV_per_atom": 200, "magnetic_order": "none"}, "notes_on_the_results": {"notes": ["What a shell has below the lowest energy that is counted, as in the 2s bands of N, O and F, is left out, so its count can be short. That limit may run through a band here, so the marks and centres of C 2p and N 2p may depend on it.", "The remaining notes are on the crystal's structure and ground state.", "The crystal's relaxation moved far from the starting structure.", "Its volume ends 6% smaller than in the measured structure from which it began. The calculation leaves out thermal and zero-point expansion."]}, "run_times": {"this_property": ["Our DFT code, r²SCAN+rVV10 single point with density of states (53 atoms, 48 k-points, 378-point k-mesh for the density of states): 1.7 min on 16 vCPUs (AMD EPYC)."]}}